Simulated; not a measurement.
{"material": "amorphous La₉₀Hf₁₀ oxide", "family": "amorphous high-κ oxides", "design": {"base": "La", "second": "Hf", "second_percent": 10, "third": null, "third_percent": 0, "fourth": null, "fourth_percent": 0, "nitrogen": 0}, "nominal_atomic_percent": {"Hf": 3.92, "La": 35.29, "O": 60.78}, "method": "One cell of this glass, which learned potentials quenched from the melt and DFT then relaxed. One cell's values scatter about the glass's. Springs kept the hot anions from pairing. So fast a quench leaves more disorder than a real glass has, and the composition may really crystallise or unmix. VASP then calculated the cells in r²SCAN+rVV10 at one k-point, without spin. A cell counts as relaxed if no force is over 0.15 eV/Å. A learned potential proposes how the ions follow a strain or a field, and directions in which it slides are pinned. That can leave one cell's modulus a fifth too high. The moduli are Voigt's averages, an upper bound. Neighbours are counted within 1.32 times the cation's usual distance to its three nearest anions, and their means are over the cations. The mean bond length averages each kind of bond's median. The formation energy is from the elements' crystals and molecules, whose runs had their own cutoff and k-meshes, with no correction. The electrons' responses are plain r²SCAN's. The spectrum is of independent electrons on a finer mesh, with the empty bands raised by HSE06's shift. Tauc's line is fitted where α is 30,000 to 200,000 per cm, and no gap is given where it ends well below the cells' lowest transitions. The index is at 633 nm, from ε∞ in a finite field, with that spectrum's dispersion.", "check_against_measurements": {"summary": "Against measurements on dense films and bulk glasses of oxides and oxynitrides, this method's mean error, and its root-mean-square error in a change, were: density 1% low and 5% (45 cases); Young's modulus 18% low and 21% (29 cases); index 1% high and 3% (34 cases); dielectric constant κ 3% low and 37% (76 cases); Tauc gap 13% low and 23% (31 cases, and 1 with no value). Over amorphous materials of all sorts, they were 1% high and 2% for 50 bond lengths, and 1% high and 13% for 53 coordination numbers. No formation energy or thermal conductivity was compared.", "properties": {"density": {"bar": "met", "least_change_taken_as_resolved": "12%"}, "Young's modulus": {"bar": "missed, with an error in a change of 21% (23% among films), against a bar of 11% and 64% for predicting no change", "least_change_taken_as_resolved": "26%"}, "refractive index": {"bar": "missed, with an error in a change of 4.1% among films, against a bar of 3.5% and 19% for predicting no change", "least_change_taken_as_resolved": "7%"}, "dielectric constant κ": {"bar": "missed, with an error in a change of 37% (45% among films), against a bar of 15% and 90% for predicting no change", "least_change_taken_as_resolved": "57%"}, "Tauc gap": {"bar": "missed, with an error in a change of 23%, against a bar of 9% and 39% for predicting no change", "least_change_taken_as_resolved": "26%"}, "mean bond length": {"bar": "missed, with an error in a change of 2.7% among films, against a bar of 2% and 22% for predicting no change", "least_change_taken_as_resolved": "4%"}, "mean coordination number": {"bar": "missed, with an error in a change of 13% (15% among films), against a bar of 10% and 69% for predicting no change", "least_change_taken_as_resolved": "17%"}}}, "known_limit": "In the comparison with measurements, five of nine films with much La or Zr had a calculated κ of 1.6 to 1.8 times the measured one, though two of LaLuO₃ had a third too little. So a rise in κ that comes from adding either may not be real.", "atoms_in_the_cell": {"Hf": 4, "La": 36, "O": 62}, "density_g_per_cm3": 6.53, "youngs_modulus_gpa": 83.891, "mean_coordination": 6.3, "mean_bond_length_angstrom": 2.407, "formation_energy_ev_per_atom": -3.68, "bulk_modulus_gpa": 79.93, "shear_modulus_gpa": 31.655, "failures": [], "structure_from_the_learned_potential": {"cubic_cell_side_angstrom": 11.957, "positions_angstrom": {"Hf": [[11.598, 7.502, 10.085], [10.501, 0.368, 2.914], [8.141, 4.861, 2.324], [1.45, 2.199, 6.786]], "La": [[9.269, 3.328, 5.647], [0.417, 4.179, 9.736], [10.933, 6.637, 1.125], [5.802, 2.086, 6.235], [3.486, 11.54, 7.114], [2.392, 4.57, 0.891], [5.635, 9.139, 8.698], [5.128, 5.4, 8.441], [9.284, 2.254, 0.276], [6.616, 1.012, 2.9], [8.328, 11.344, 5.991], [2.407, 8.086, 7.184], [0.778, 10.621, 9.575], [10.521, 1.165, 8.529], [8.762, 4.379, 9.123], [4.996, 7.097, 1.714], [8.309, 9.317, 2.87], [0.203, 10.563, 5.403], [0.487, 5.276, 6.533], [9.107, 10.537, 10.899], [4.763, 9.9, 4.225], [5.922, 3.757, 11.639], [10.281, 7.177, 4.64], [11.903, 3.472, 3.156], [3.73, 4.327, 4.733], [6.765, 0.967, 9.384], [7.516, 7.346, 11.3], [1.81, 7.226, 3.655], [1.005, 1.095, 0.335], [1.154, 9.678, 1.577], [4.733, 11.229, 11.837], [6.928, 6.515, 5.485], [3.004, 7.58, 10.981], [3.385, 2.016, 9.565], [9.091, 7.854, 7.907], [2.95, 0.915, 3.582]], "O": [[1.526, 10.195, 7.328], [5.508, 4.739, 6.231], [1.433, 8.31, 9.411], [9.785, 6.64, 10.756], [2.83, 8.001, 1.447], [6.878, 5.442, 10.003], [7.395, 3.045, 1.588], [3.662, 5.605, 2.826], [2.314, 9.512, 4.024], [8.627, 8.582, 5.721], [5.302, 3.116, 9.015], [1.568, 3.412, 5.088], [9.904, 4.354, 1.549], [4.477, 0.012, 5.101], [8.737, 11.815, 8.995], [1.565, 0.548, 5.562], [0.744, 5.505, 2.232], [6.346, 0.022, 7.23], [2.587, 6.201, 5.676], [0.876, 6.002, 11.184], [8.51, 8.97, 0.653], [0.493, 11.696, 2.589], [7.665, 1.462, 4.952], [10.724, 9.136, 9.277], [6.992, 10.829, 3.919], [11.48, 3.022, 7.15], [4.847, 2.411, 3.932], [10.565, 11.596, 6.716], [11.432, 6.135, 8.548], [6.583, 7.266, 7.616], [6.959, 11.538, 11.25], [6.132, 7.979, 3.541], [1.978, 3.936, 8.028], [8.413, 2.571, 7.703], [5.19, 8.599, 11.362], [7.733, 2.819, 10.619], [0.249, 7.736, 5.773], [10.029, 10.671, 3.988], [11.189, 1.822, 1.512], [8.912, 5.724, 6.799], [11.885, 8.558, 11.858], [8.859, 0.288, 1.783], [11.176, 0.054, 10.774], [11.651, 8.095, 2.858], [6.807, 5.714, 1.077], [2.079, 10.972, 11.681], [4.511, 11.554, 2.271], [1.812, 2.97, 11.137], [7.816, 8.889, 9.541], [4.007, 7.433, 8.857], [9.002, 6.765, 2.68], [10.962, 4.959, 4.766], [1.974, 2.575, 2.096], [4.679, 1.691, 11.521], [1.27, 1.003, 8.514], [10.436, 3.073, 10.196], [4.13, 5.548, 11.623], [4.35, 9.353, 6.637], [7.792, 4.615, 4.238], [3.513, 2.0, 6.973], [10.493, 1.844, 4.199], [4.33, 11.552, 9.389]]}}, "structure_relaxed_by_dft": {"cubic_cell_side_angstrom": 11.947, "positions_angstrom": {"Hf": [[11.6, 7.499, 10.087], [10.502, 0.376, 2.909], [8.126, 4.837, 2.315], [1.446, 2.193, 6.781]], "La": [[9.256, 3.315, 5.65], [0.405, 4.187, 9.735], [10.885, 6.657, 1.135], [5.795, 2.052, 6.196], [3.473, 11.528, 7.099], [2.378, 4.603, 0.892], [5.653, 9.169, 8.662], [5.116, 5.408, 8.407], [9.277, 2.236, 0.261], [6.608, 0.998, 2.876], [8.343, 11.317, 5.995], [2.404, 8.074, 7.183], [0.758, 10.603, 9.564], [10.521, 1.158, 8.53], [8.74, 4.37, 9.107], [5.005, 7.11, 1.704], [8.358, 9.328, 2.869], [0.212, 10.533, 5.377], [0.5, 5.265, 6.519], [9.11, 10.519, 10.912], [4.772, 9.896, 4.227], [5.902, 3.743, 11.61], [10.271, 7.161, 4.641], [11.893, 3.472, 3.154], [3.739, 4.331, 4.713], [6.771, 0.951, 9.364], [7.498, 7.337, 11.285], [1.799, 7.224, 3.653], [0.993, 1.103, 0.319], [1.136, 9.676, 1.567], [4.71, 11.218, 11.817], [6.943, 6.514, 5.461], [3.026, 7.589, 10.971], [3.368, 2.027, 9.561], [9.09, 7.835, 7.923], [2.932, 0.917, 3.566]], "O": [[1.519, 10.181, 7.328], [5.521, 4.717, 6.221], [1.443, 8.315, 9.421], [9.763, 6.635, 10.687], [2.811, 8.002, 1.444], [6.878, 5.454, 9.973], [7.387, 3.018, 1.59], [3.671, 5.624, 2.817], [2.302, 9.506, 4.023], [8.642, 8.57, 5.726], [5.284, 3.152, 9.074], [1.581, 3.406, 5.093], [9.887, 4.354, 1.526], [4.479, 0.025, 5.092], [8.741, 11.796, 9.005], [1.569, 0.547, 5.56], [0.717, 5.523, 2.246], [6.342, 11.898, 7.223], [2.612, 6.201, 5.676], [0.853, 6.019, 11.195], [8.551, 8.917, 0.667], [0.505, 11.696, 2.613], [7.66, 1.439, 4.93], [10.719, 9.136, 9.267], [6.989, 10.798, 3.905], [11.477, 3.023, 7.155], [4.857, 2.408, 3.928], [10.568, 11.587, 6.715], [11.496, 6.158, 8.523], [6.579, 7.283, 7.583], [6.946, 11.529, 11.231], [6.115, 7.947, 3.561], [1.979, 3.933, 8.044], [8.393, 2.539, 7.688], [5.189, 8.617, 11.387], [7.719, 2.801, 10.606], [0.255, 7.733, 5.741], [10.042, 10.674, 4.003], [11.176, 1.822, 1.525], [8.914, 5.683, 6.836], [11.834, 8.581, 11.85], [8.882, 0.216, 1.752], [11.159, 0.07, 10.802], [11.611, 8.132, 2.853], [6.793, 5.695, 1.073], [2.072, 10.977, 11.66], [4.495, 11.542, 2.262], [1.796, 2.985, 11.137], [7.806, 8.887, 9.541], [4.017, 7.448, 8.849], [8.973, 6.748, 2.695], [10.956, 4.952, 4.766], [1.972, 2.594, 2.098], [4.635, 1.686, 11.536], [1.246, 1.003, 8.516], [10.424, 3.071, 10.197], [4.123, 5.55, 11.612], [4.33, 9.341, 6.606], [7.796, 4.61, 4.238], [3.507, 1.999, 6.989], [10.489, 1.839, 4.206], [4.313, 11.544, 9.381]]}}, "run_times": ["melt and quench on the learned potential PET-MAD-S 1.6 (with VASP's single points, to correct its pressure), 6 runs (102 atoms): 10,028 to 26,637 s each on 4 vCPUs (AMD EPYC, Intel Xeon).", "r²SCAN+rVV10 relaxation in VASP, 6 runs (102 atoms): 509 to 2,865 s each on 16 vCPUs (AMD EPYC, Intel Xeon).", "r²SCAN response to a field in VASP, 4 runs (102 atoms): 3,051 to 8,748 s each on 16 vCPUs (AMD EPYC, Intel Xeon).", "r²SCAN+rVV10 force constants in VASP, 4 runs (102 atoms): 1,231 to 3,562 s each on 16 vCPUs (AMD EPYC, Intel Xeon).", "r²SCAN+rVV10 elastic constants in VASP, 6 runs (102 atoms): 2,759 to 6,275 s each on 16 vCPUs (AMD EPYC, Intel Xeon).", "HSE06 levels in VASP, 4 runs (102 atoms): 638 to 1,429 s each on 16 vCPUs (AMD EPYC, Intel Xeon).", "r²SCAN optical spectrum in VASP, 4 runs (102 atoms): 1,620 to 2,307 s each on 16 vCPUs (AMD EPYC, Intel Xeon).", "r²SCAN response to a field in VASP (again, by damped steps, as the Born charges had missed their sum rule) (102 atoms): 3,422 s on 16 vCPUs (Intel Xeon)."]}